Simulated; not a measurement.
{"step": "CH2CCH* → CHCCH* + H*", "face": "Mo(321)", "about": "Part of a network of reactions for the thermal atomic layer deposition of Mo on itself. The slab was cut from the crystal at rev-vdW-DF2's lattice (a = 3.149 Å), and is 8.2 Å thick, with its lowest 45% of atoms held. It has narrow (110) terraces, between close-packed steps. In rev-vdW-DF2's tests of this slab with Cl, CO and an adatom, a finer k-mesh than the energies' moved an energy of adsorption by up to 0.02 eV (0.9%), a wider cell (where the site was the same) by 0.010 eV (0.5%), and more held layers by 0.007 eV (0.4%), where the percentages are of those energies' mean size.", "method": "Plane-wave PAW DFT in our DFT code. rev-vdW-DF2 made the structures and vibrations, from starts that learned potentials proposed, and r²SCAN+rVV10, optB88-vdW and RPBE are single points on those structures. optB88-vdW is close kin to rev-vdW-DF2, so their agreement shows little, and RPBE has no dispersion, so it binds large fragments too weakly. A star marks what is adsorbed. Each fragment is alone in its cell on a clean face, where a film that grows is crowded and rough. Energies are electronic, with no zero-point energy unless they say so. The slab is Mo66, with its lowest 30 atoms held, in a cell of 1.11 nm² by 25 Å, with a dipole correction. Its k-mesh is 2×2 shifted for structures and 3×3 for energies, which are extrapolated from a Gaussian smearing of 0.2 eV. Each energy had a search for lower electronic states. rev-vdW-DF2's also tested for a magnet, and the other methods have spin only where it found one. Wavenumbers are with the slab held still, so by the reduced mass the stretch of a bond to one of its atoms is too low, by up to about half where that atom is much the lighter. Reactants and products are each at their lowest found, and apart, from runs that aren't among those timed here. Atoms count as bonded within 1.22 times the sum of their covalent radii plus 0.1 Å, and hollows of different stacking aren't told apart.", "search": "The learned potential PET-MAD began 18 scans and 40 guesses with the bonds half made, and refined the lowest, which it also tried at 24 other places. Another learned potential climbed from 32 copies of the lowest tops. DFT tried 4 of the lowest paths, and a lower one may exist. Moves between sites and conformers are taken to be faster than the step. One calculator jumped between all these structures, which is the likely cause of any warning on its trajectory's energy.", "known_errors": ["Against 15 barriers of small molecules on Ru, Rh, Ir and NiAl, derived from measurements (three are those of functionals that match molecular beams, one of them RPBE), the mean absolute error was 0.41 eV (46% of the mean size) in rev-vdW-DF2, 0.50 (55%) in r²SCAN+rVV10, 0.35 (39%) in optB88-vdW and 0.16 (18%) in RPBE. On average rev-vdW-DF2 put the 7 from the gas 0.56 eV (77%) too low, the 5 splittings on the surface 0.29 eV (31%) too low and the 3 recombinations 0.28 eV (22%) too high. In rev-vdW-DF2, 29 differences between them of over 0.2 eV (0.87 on average) were 58% off, and 86% had the right sign. So rev-vdW-DF2 missed our pass mark (0.2 eV and 25%, with differences under 50% off and 85% right in sign). RPBE met it. Trends between faces are barely tested. No measured case had a halogen, a precursor or a large ligand, or was on Mo or a silicide.", "A random 162 steps were searched again on PET-MAD alone, about three times as hard and from another seed. In rev-vdW-DF2 its top was over 0.1 eV lower (about 14% of a typical barrier) in 24, and that much higher in 11. Only 10 of the lower ones were converged saddles that lead to the products, and those were at most 0.5 eV lower.", "As a test of the program alone, VASP made r²SCAN+rVV10 single points on the same structures for 1099 steps of smaller fragments without spin. Its barriers differed from our DFT code's by a mean 0.004 eV (0.6% of their mean size), and by at most 0.03."], "outcome": "The top is a saddle that was converged on DFT's forces, with a negative curvature along its mode. DFT relaxations from its two sides gave the structures before and after it. Those could stop at 0.05 eV/Å, so either may be a shelf and no true minimum.", "top_above_the_reactants_eV": {"rev-vdW-DF2": 0.58, "r²SCAN+rVV10": 0.57, "optB88-vdW": 0.63, "RPBE": 0.58, "range": "0.06 eV, 10% of their mean size (0.06 eV without RPBE)"}, "reaction_energy_eV": {"rev-vdW-DF2": -0.4, "r²SCAN+rVV10": -0.52, "optB88-vdW": -0.39, "RPBE": -0.42, "range": "0.13 eV, 30% of their mean size (0.13 eV without RPBE)", "signs": "agree"}, "rates": {"about": "By transition-state theory, at kT/h over the highest in free energy of the top and the two sides, with no tunnelling, diffusion or count of equivalent paths. Where two fragments meet, a constant is per site, and is to be multiplied by both coverages. The adsorbate's atoms vibrate harmonically on a rigid slab, with imaginary modes and those under 50 cm⁻¹ raised to that, which understates the entropy of what is loosely bound.", "°C": [200, 300, 400], "forward": {"rev-vdW-DF2_zero_point_change_to_the_top_eV": -0.15, "rev-vdW-DF2_prefactor_over_the_top_at_300_°C_per_s": "7.8e+12", "log10_rate_constant_per_s": {"rev-vdW-DF2": [8.3, 9.2, 9.8], "r²SCAN+rVV10": [8.4, 9.2, 9.8], "optB88-vdW": [7.7, 8.7, 9.4], "RPBE": [8.3, 9.1, 9.7], "range": [0.7, 0.5, 0.4], "range_without_RPBE": [0.7, 0.5, 0.4]}}, "backward": {"rev-vdW-DF2_zero_point_change_to_the_top_eV": -0.02, "rev-vdW-DF2_prefactor_over_the_top_at_300_°C_per_s": "1.0e+13", "log10_rate_constant_per_s": {"rev-vdW-DF2": [2.8, 4.6, 5.9], "r²SCAN+rVV10": [1.6, 3.6, 5.1], "optB88-vdW": [2.4, 4.2, 5.6], "RPBE": [2.6, 4.4, 5.8], "range": [1.2, 1.0, 0.8], "range_without_RPBE": [1.2, 1.0, 0.8]}}}, "in_rev-vdW-DF2": {"apart": {"CH2CCH*": "C to 3 Mo; C to 4 Mo; C to 1 Mo", "CHCCH*": "C to 2 Mo; C to 3 Mo (×2); H to 1 Mo", "H*": "H to 2 Mo"}, "along_the_path": {"before": {"eV_against_the_top_on_the_structures_mesh": -0.18, "parting_C4–H5_Å": 1.17, "bonded": "C to 3 Mo (×2); C to 2 Mo; H to 1 Mo"}, "top": {"eV_against_the_top_on_the_structures_mesh": 0.0, "parting_C4–H5_Å": 1.53, "bonded": "C to 3 Mo (×2); H to 1 Mo (×2); C to 2 Mo"}, "after": {"eV_against_the_top_on_the_structures_mesh": -0.99, "parting_C4–H5_Å": 2.87, "bonded": "C to 3 Mo (×2); H to 1 Mo; C to 2 Mo; H to 2 Mo"}}, "at_the_top": {"bonds_to_the_slab_Å": {"C1–Mo(s)": [2.17, 2.27, 2.29], "H2–Mo(s)": [2.15], "C3–Mo(s)": [2.19, 2.22, 2.4], "C4–Mo(s)": [2.14, 2.28], "H5–Mo(s)": [1.8]}, "own_bonds_Å": {"C1–H2": 1.14, "C1–C3": 1.44, "C3–C4": 1.42, "C4–H6": 1.09}, "bader_charge_e": -1.61, "bader_charges_e": {"C1": -0.62, "H2": 0.0, "C3": -0.5, "C4": -0.4, "H5": -0.16, "H6": 0.07}, "work_function_eV": {"clean": 4.45, "with_it": 4.39}, "d_band_centre_of_the_bonded_atoms_when_clean_eV": -0.19, "largest_move_of_a_slab_atom_Å": 0.13, "wavenumbers_cm-1": "938i 184 279 308 378 380 464 537 628 645 809 912 1041 1099 1318 1674 2524 3049", "structure_Å": "C1 0.00 0.00 0.49; H2 -0.31 0.87 1.16; C3 -0.86 -1.14 0.70; C4 -1.73 -1.71 1.66; H5 -3.07 -1.03 1.88; H6 -1.49 -1.79 2.72; Mo(s) -1.09 -0.58 -1.43; Mo(s) 1.83 -0.04 -0.66; Mo(s) -0.13 1.92 -0.70; Mo(s) -3.17 -1.38 0.12; Mo(s) -1.09 -3.22 0.06"}}, "run_times": ["a search for a fragment's poses with the learned potential PET-MAD (72 atoms): 247 s on 16 vCPUs (AMD EPYC).", "a search for a step's saddles with the learned potential PET-MAD (72 atoms): 863 s on 16 vCPUs (Intel Xeon).", "rev-vdW-DF2 search for a saddle and its ends in our DFT code, with the learned potential PET-MAD choosing the steps, 2 runs (72 atoms): 348 to 1,272 s each on 16 vCPUs (AMD EPYC, Intel Xeon).", "rev-vdW-DF2 relaxation of a slab in our DFT code (66 atoms): 29 s on 16 vCPUs (AMD EPYC).", "rev-vdW-DF2 single point on a slab in our DFT code, with a search for lower electronic states, 3 runs (66 to 72 atoms): 16 to 368 s each on 16 vCPUs (AMD EPYC).", "r²SCAN+rVV10 single point on a slab in our DFT code, with a search for lower electronic states, 2 runs (66 to 72 atoms): 117 to 311 s each on 16 vCPUs (AMD EPYC, Intel Xeon).", "optB88-vdW single point on a slab in our DFT code, with a search for lower electronic states, 2 runs (66 to 72 atoms): 36 to 48 s each on 16 vCPUs (AMD EPYC).", "RPBE single point on a slab in our DFT code, with a search for lower electronic states, 2 runs (66 to 72 atoms): 34 to 117 s each on 16 vCPUs (AMD EPYC, Intel Xeon).", "searches for saddles and their ends with a learned potential, and not DFT (72 atoms): 5 s on one shared H100.", "rev-vdW-DF2 force constants of an adsorbate by finite differences in our DFT code (72 atoms): 494 s on 16 vCPUs (AMD EPYC)."]}